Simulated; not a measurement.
{"formula": "KO4H4F", "space_group": "Pbca", "property": "refractive index and optical absorption", "method": {"name": "r²SCAN by independent particles, moved to HSE06's gap, without excitons, local fields, phonons or spin–orbit coupling", "program": "dft", "known_error": "In our tests on 54 crystals with direct gaps over 1.2 eV, it missed the refractive index measured below the gap by 3% on average, while Abbe numbers were about a quarter too high, and absorption near the edge was often only half the measured."}, "notes": ["The onsets share the error of HSE06's gap. In our tests on 19 crystals other than halides to which it gave over 6 eV, HSE06 missed the measured gap, mostly an edge of absorption, by 0.65 eV on average, and was usually too narrow.", "The remaining notes are on the crystal's structure and ground state.", "The gap in r²SCAN is typically 20 to 30% too narrow, by our tests."], "values": {"refractive_index_at_long_wavelengths": 1.46, "electronic_permittivity": 2.12, "refractive_index_at_589_nm": 1.46, "refractive_index_at_589_nm_by_polarisation": {"along a": 1.47, "along b": 1.5, "along c": 1.42}, "birefringence_at_long_wavelengths": 0.075, "birefringence_at_589_nm": 0.077, "abbe_number": 92, "onset_of_direct_absorption_at_1_per_μm_eV": 7.1, "onset_above_band_gap_eV": 0.13, "onset_of_direct_absorption_at_10_per_μm_eV": 8.39, "direct_absorption_at_589_nm_per_μm": 0, "efficiency_of_an_ideal_solar_cell_0.5_μm_thick_by_direct_absorption_percent": 0.0}, "structure": {"cell": {"a": 5.972, "b": 12.101, "c": 11.103}, "sites": [["K", "8c", 0.1924, 0.13, 0.0545], ["O", "8c", 0.114, 0.66, 0.6386], ["O", "8c", 0.1267, 0.1163, 0.3297], ["O", "8c", 0.2097, 0.0779, 0.6451], ["O", "8c", 0.2316, 0.5249, 0.367], ["H", "8c", 0.0749, 0.1257, 0.6352], ["H", "8c", 0.1058, 0.685, 0.7242], ["H", "8c", 0.2087, 0.0133, 0.7897], ["H", "8c", 0.2301, 0.1797, 0.3423], ["F", "8c", 0.1031, 0.7199, 0.8605]], "relaxed_in": "r²SCAN", "starting_structure": "a calculated one from the Materials Project"}, "ground_state": {"method": "r²SCAN", "program": "dft", "energy_above_hull_meV_per_atom": 192, "magnetic_order": "none"}, "notes_on_the_results": {"notes": ["Every transition is moved up by 1.73 eV, which makes the least direct gap 6.97 eV, as in HSE06. That is also its band gap.", "The transition across r²SCAN's least direct gap, at Γ, is weak: its Kane energy 2|p|²/m is 0.02 eV, as a mean over polarisations (0.03 along a, 0.02 along b and 0.00 along c). That is summed over the 4 transitions within about 0.03 eV of the lowest. No transition at that point up to 3.0 eV higher has a mean Kane energy of 1 eV.", "The polarisations' onsets lie close together: their spread, from where one reaches 1 per μm to where all do, is 0.03 eV.", "Up to 14 eV, the mean ε₂, smoothed by 0.1 eV, has 5 peaks, of which the lowest in energy and the most prominent are 0.33 at 8.4 eV, 0.57 at 9.7 eV, 2.3 at 12.1 eV and 2.1 at 12.6 eV.", "The remaining notes are on the crystal's structure and ground state.", "Another structure of this formula, one from the Materials Project in space group Pbca too but with its atoms arranged differently, lies 161 meV per atom below the crystal."]}, "run_times": {"this_property": ["HSE06 single point with band energies (80 atoms, 8 k-points, bands at 4 k-points): 24 s on 32 vCPUs (AMD EPYC).", "r²SCAN single point with independent-particle optics (80 atoms, 24 k-points, 12-point k-mesh for the optics, 370 bands, k·p interpolation between the k-points): 52 s on 16 vCPUs (AMD EPYC).", "r²SCAN single point with independent-particle optics (80 atoms, 24 k-points, 1 k-point for the optics, 130 empty bands): 32 s on 16 vCPUs (AMD EPYC).", "Together these used 35 vCPU-minutes."]}}